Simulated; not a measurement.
{"formula": "Be(H2PO2)2", "space_group": "P4_12_12", "property": "point defect", "of": {"defect": "interstitial O"}, "method": {"name": "r²SCAN+rVV10 supercell at one k-point, searched from several starting structures in PBEsol, corrected for its size, and set against HSE06's band edges", "program": "VASP 6.6.1, with our DFT code for the band edges and the permittivity, and pydefect 0.10.1 for the correction"}, "notes": ["Charges from 0 to −2 were calculated, in a supercell of 176 atoms whose images lie 10.0 Å apart. There, at one mean-value k-point, away from Γ, VASP relaxed nine defect structures with PBEsol, and then, with r²SCAN+rVV10, the best at each charge that the defect held. A relaxation stops, often at its first step in the second functional, once it is predicted to gain under 4 meV more in the first or 8 meV in the second, and that gain is counted. One that runs out of steps may have up to 50 meV left. The size correction (after Kumagai and Oba) uses a static permittivity of 3.9 to 4.2 by axis.", "Only its likeliest places were calculated, so a lower one may have been missed. Only the nearest neighbours are listed, so longer bonds may be left out.", "The remaining notes are on the crystal's structure and ground state.", "The gap in r²SCAN+rVV10 is typically 20 to 30% too narrow, by our tests."], "caution": "Some of these results are doubtful; see the notes after them.", "structure": {"cell": {"a": 4.998, "c": 19.024}, "sites": [["Be", "4a", 0.01, 0.01, 0], ["H", "8b", 0.0075, 0.1623, 0.1851], ["H", "8b", 0.018, 0.4378, 0.3543], ["P", "8b", 0.0036, 0.4411, 0.1752], ["O", "8b", 0.0565, 0.2197, 0.9362], ["O", "8b", 0.0617, 0.7113, 0.9715]], "relaxed_in": "r²SCAN+rVV10", "starting_structure": "a measured one from the Crystallography Open Database"}, "values": {"stable_charges": null, "transition_levels": null, "formation_energy_with_fermi_level_at_valence_band_top_eV": null, "formation_energy_with_fermi_level_in_mid_gap_eV": null}, "ground_state": {"method": "r²SCAN+rVV10", "program": "our DFT code", "energy_above_hull_meV_per_atom": 32, "magnetic_order": "none"}, "notes_on_the_results": {"notes": ["The band edges are HSE06's, by our DFT code, 7.5 eV apart. Aligned by the mean electrostatic potential, HSE06's valence-band top lies 0.71 eV below r²SCAN+rVV10's, and its conduction-band bottom 0.39 eV above r²SCAN+rVV10's, whose gap is 6.42 eV with the supercell's settings. Unless it is said below, a deep level stays put while those edges move, so its depth changes by that edge's shift.", "The defect's levels aren't settled, since at a charge of −1 and −2 a run didn't finish or didn't settle.", "The study goes on without counting those runs of the defect, so none of the numbers below is settled. As the Fermi level rises through the gap, the defect's charge goes from 0 to −2. (0/−2) lies 6.45 eV above the valence-band top and 1.07 eV below the conduction-band bottom. It takes more than one electron at once (negative U), and there the charge −1 lies 0.96 eV higher with its hole self-trapped (and its self-interaction taken out).", "At a charge of −2, it has 1 H at 1.00 Å, and one H atom has moved 1.7 Å away from it. At a charge of 0, it has 1 H at 1.01 Å, and one H atom has moved 1.0 Å away from it.", "Formation energy, not settled: −0.05 eV with the Fermi level in mid-gap (−0.05 eV at the valence-band top and −2.19 eV at the conduction-band bottom), with a chemical potential, counted from the element at 0 K, of −3.26 eV for O, in equilibrium with solid PH₃ from our own calculations, solid BeP₂O₆ from the Materials Project, solid Be₃(PO₄)₂·2H₂O from the Materials Project and solid P₁₅H (structure by analogy). By these energies the crystal can't form from H₂ and O₂ at 1000 K and 1 bar (−0.71 eV for H and −1.10 eV for O), so, of the growths that its competing phases allow, the one that needs the least of those gases is taken, whether or not it is the best. Where the energy is below zero, the defect would form until it had moved the Fermi level. These energies put the crystal 32 meV per atom above its competing phases of other formulas, so it is taken as level with them, which narrows the chemical potentials' range or fixes them.", "At a charge of −1 and −2 at least one starting structure didn't settle, or rearranged the whole cell, and is left out. No run was made at a positive charge, since the search stops where PBEsol shows no level of the defect's own for more holes, so such a state isn't ruled out.", "These further numbers aren't settled. The distortion that traps the hole costs 1.08 eV, so that its light would peak at 0.94 eV.", "The remaining notes are on the crystal's structure and ground state.", "Its volume ends 6% smaller than in the measured structure from which it began. The calculation leaves out thermal and zero-point expansion."], "on_the_method": {"known_error": "This sort of defect wasn't checked systematically, but donors' levels deeper than 0.1 eV were 0.4 eV from measured ones on average, and anion vacancies' 0.6 eV; formation energies were 0.5 eV off for Schottky and Frenkel pairs, nearly all in halides, and a like calculation of neutral oxygen vacancies was 0.8 eV off."}}, "run_times": {"this_property": ["Our DFT code, r²SCAN single point (44 atoms, 32 k-points): 18 s on 4 vCPUs (AMD EPYC).", "Our DFT code, r²SCAN single point (44 atoms, 98 k-points): 16 s on 16 vCPUs (AMD EPYC).", "Our DFT code, r²SCAN single point with band energies (44 atoms, 32 k-points, bands at 26 k-points): 21 s on 16 vCPUs (AMD EPYC).", "Our DFT code, r²SCAN single point with band energies (44 atoms, 32 k-points, bands at 3 k-points): 21 s on 4 vCPUs (AMD EPYC).", "Our DFT code, HSE06 single point (44 atoms, 16 k-points): 65 s on 16 vCPUs (Intel Xeon).", "Our DFT code, r²SCAN single point with band energies (44 atoms, 36 k-points, bands at 4 k-points): 23 s on 4 vCPUs (Intel Xeon).", "Our DFT code, r²SCAN DFPT Γ-point phonons, permittivity and Born charges with their ground state (44 atoms, 32 k-points, further k-points of its own for the field's response): 2.6 min on 16 vCPUs (Intel Xeon).", "pydefect, finite-size charge corrections, 8 runs: 2 to 13 s each on 4 vCPUs, summing to 36 s.", "Its runs, timed or not, include those on the perfect crystal, and any on an element, but not those behind its hull of competing phases."]}}